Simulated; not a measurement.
{"formula": "Pt2FeGe", "space_group": "Fmmm", "property": "relaxed structure and formation energy", "method": {"name": "r²SCAN", "program": "our DFT code", "known_error": "On magnetic metals in our tests, it missed measured formation enthalpies by 0.08 eV per atom and volumes by 2% on average. Its competing phases and elements may have used any of our builds. Put on one zero, their energies agreed within 0.13 meV per atom in nine of ten, but about one magnetic run in fifty ended in another state."}, "notes": ["A learned potential took the relaxation's first steps, and DFT finished it. No distortion of lower symmetry was looked for, except any that an order of spins or orbitals brings, so the crystal may be unstable against one.", "The values with spin–orbit coupling rest on a further run, with no atom moved and the spins started along c. All the others leave it out. In our tests on six compounds, our DFT code and VASP differed by 0.01 eV per atom on average in the coupling's effect on the formation energy.", "The hull is built from a list of measured and predicted phases of these elements, in the same method. Most of those were relaxed by a learned potential and then loosely by DFT, which in a few left the potential's cell as it was.", "In our tests the cohesive energies of 22 transition metals missed by 0.4 eV per atom on average, and a compound carries its elements' errors in proportion.", "The states at the Fermi level are averaged over about 0.1 eV.", "A label such as Pt1 counts that element's sites, in the structure's order.", "The formation energy is relative to fcc Pt, ferromagnetic bcc Fe and diamond Ge.", "Our list of phases has no other structure of this formula, so none was compared.", "r²SCAN puts the magnetic metals Cr, Fe and Co too low in energy beside many of their compounds, so one that has been made can seem unstable, most of all where that element is among its competing phases. In our tests, the formation energies of CoSb, Co₂P, Zr₂Co, HfCo₂, FeGe, FeSi and Cr₃Si lay about 0.1 to 0.2 eV per atom above measured ones, but those of Pt's alloys with Cr or Fe (CrPt₃, FePt, FePt₃ and Fe₃Pt) lay about as far below.", "r²SCAN can give a metal moments that are too large, or that the real one lacks, and can choose the wrong order."], "structure": {"cell": {"a": 7.275, "b": 7.724, "c": 8.272}, "sites": [["Pt", "8f", 0.25, 0.25, 0.25], ["Pt", "8h", 0, 0.1956, 0], ["Fe", "8g", 0.3274, 0, 0], ["Ge", "8i", 0, 0, 0.2408]], "relaxed_in": "r²SCAN", "before_relaxation": {"source": "a calculated one from the Alexandria database", "space_group": "Fmmm", "cell": {"a": 7.316, "b": 7.734, "c": 8.347}, "sites": [["Pt", "8f", 0.25, 0.25, 0.25], ["Pt", "8h", 0, 0.1909, 0], ["Fe", "8g", 0.3299, 0, 0], ["Ge", "8i", 0, 0, 0.2441]]}}, "values": {"formation_energy_eV_per_atom": -0.285, "energy_above_hull_meV_per_atom": 121, "cohesive_energy_eV_per_atom": 5.26, "band_gap_eV": 0.0, "states_at_fermi_level_per_eV_per_atom": 0.31, "unenhanced_sommerfeld_coefficient_mJ_per_K2_per_mol_of_atoms": 0.74, "density_g_per_cm3": 14.82, "volume_Å3_per_atom": 14.53, "magnetic_order": "antiferromagnetic", "kind_of_order_is_decided_in_this_method": true, "net_moment_μB_per_formula_unit": 0.0, "formation_energy_with_spin_orbit_eV_per_atom": -0.259, "band_gap_with_spin_orbit_eV": 0.0, "states_at_fermi_level_with_spin_orbit_per_eV_per_atom": 0.32, "dimensions_of_bonding": 3, "is_polar": false, "nearest_neighbours_Å": {"Fe–Ge": 2.48, "Pt–Ge": 2.5}, "neighbours": {"Pt1": "4 Ge at 2.65 Å, 4 Pt at 2.79 Å and 4 Fe at 2.88 Å [distorted cuboctahedron]", "Pt2": "2 Ge at 2.50 Å, 4 Fe (2 at 2.67 and 2 at 2.82 Å) and 5 Pt (4 at 2.79 and 1 at 3.02 Å)", "Fe": "4 Ge (2 at 2.48 and 2 at 3.10 Å), 1 Fe at 2.51 Å and 8 Pt (2 at 2.67, 2 at 2.82 and 4 at 2.88 Å)", "Ge": "4 Fe (2 at 2.48 and 2 at 3.10 Å) and 6 Pt (2 at 2.50 and 4 at 2.65 Å)"}, "shortest_distances_of_other_pairs_Å": {"Ge–Ge": 3.64}, "lowest_mixture_of_other_formulas": [{"formula": "FePt", "space_group": "P4/mmm", "share_of_atoms": 0.5, "formation_energy_eV_per_atom": -0.341, "structure_is_from": "the Materials Project"}, {"formula": "PtGe", "space_group": "Pnma", "share_of_atoms": 0.5, "formation_energy_eV_per_atom": -0.471, "structure_is_from": "the Materials Project"}], "energy_above_that_mixture_meV_per_atom": 121}, "notes_on_the_results": {"notes": ["The relaxed crystal is itself among the listed phases, one built by analogy with a form of Pt₂NiGe."]}, "run_times": {"relaxation_and_ground_state": ["The learned potential PET-OMat, first guess at the structure, which DFT may not use (8 atoms): 9 s on 4 vCPUs (AMD EPYC).", "Our DFT code, r²SCAN single point, 5 runs (8 atoms): from 11 s (72 k-points, spin-polarised) to 22 s (432 k-points, spin-polarised, light settings) on 4 vCPUs (AMD EPYC), summing to 82 s.", "Our DFT code, r²SCAN single point, 10 runs (spin-polarised): from 9 s (16 atoms, 216 k-points, light settings) to 43 s (16 atoms, 392 k-points) on 16 vCPUs (AMD EPYC), summing to 3.2 min.", "Our DFT code, r²SCAN relaxation, 5 runs (spin-polarised): from 11 s (8 atoms, 7×7×7 k-mesh, 5 steps) to 50 s (16 atoms, 168 k-points, 7 steps) on 16 vCPUs (AMD EPYC), summing to 2.4 min.", "Our DFT code, r²SCAN single point with band energies (16 atoms, 392 k-points, bands at 188 k-points, spin-polarised): 40 s on 16 vCPUs (AMD EPYC).", "Our DFT code, r²SCAN single point with density of states (16 atoms, 108 k-points, 864-point k-mesh for the density of states, spin-polarised): 23 s on 16 vCPUs (AMD EPYC).", "Our DFT code, r²SCAN+SOC single point with density of states (16 atoms, 108 k-points, 864-point k-mesh for the density of states): 96 s on 16 vCPUs (AMD EPYC).", "Together these used 2.3 vCPU-hours."]}}